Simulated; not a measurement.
{"formula": "La2Ni2Al", "space_group": "P4/mbm", "property": "relaxed structure and formation energy", "method": {"name": "r²SCAN", "program": "dft", "known_error": "On alloys and other crystals with few anions or none in our tests, it missed measured formation enthalpies by 0.05 eV per atom and volumes by 1.5% on average. Its competing phases and elements may have used any of our builds. Put on one zero, their energies agreed within 0.13 meV per atom in nine of ten, but about one magnetic run in fifty ended in another state."}, "notes": ["A learned potential took the relaxation's first steps, and DFT finished it. No distortion of lower symmetry was looked for, except any that an order of spins or orbitals brings, so the crystal may be unstable against one.", "The hull is built from a list of measured and predicted phases of these elements, in the same method. Most of those were relaxed by a learned potential and then loosely by DFT, which in a few left the potential's cell as it was.", "In our tests the cohesive energies of 22 transition metals missed by 0.4 eV per atom on average, and a compound carries its elements' errors in proportion.", "The states at the Fermi level are averaged over about 0.1 eV.", "The formation energy is relative to double hcp La, ferromagnetic fcc Ni and fcc Al."], "values": {"formation_energy_eV_per_atom": -0.352, "energy_above_hull_meV_per_atom": 73, "cohesive_energy_eV_per_atom": 4.5, "band_gap_eV": 0.0, "states_at_fermi_level_per_eV_per_atom": 0.7, "unenhanced_sommerfeld_coefficient_mJ_per_K2_per_mol_of_atoms": 1.65, "density_g_per_cm3": 6.58, "volume_Å3_per_atom": 21.32, "magnetic_order": "none", "dimensions_of_bonding": 3, "is_polar": false, "nearest_neighbours_Å": {"Ni–Ni": 2.56, "La–Ni": 2.84, "Ni–Al": 2.92}, "neighbours": {"La": "6 Ni (2 at 2.84 and 4 at 3.01 Å), 4 Al at 3.34 Å and 5 La (1 at 3.75 and 4 at 3.82 Å)", "Ni": "1 Ni at 2.56 Å, 6 La (2 at 2.84 and 4 at 3.01 Å) and 2 Al at 2.92 Å", "Al": "4 Ni at 2.92 Å and 8 La at 3.34 Å [distorted cuboctahedron]"}, "shortest_distances_of_other_pairs_Å": {"Al–Al": 3.94}, "lowest_mixture_of_other_formulas": [{"formula": "LaNiAl", "space_group": "C2/m", "share_of_atoms": 0.6, "formation_energy_eV_per_atom": -0.532, "structure_is_from": "OQMD"}, {"formula": "LaNi", "space_group": "Cmcm", "share_of_atoms": 0.4, "formation_energy_eV_per_atom": -0.264, "structure_is_from": "the Materials Project"}], "energy_above_that_mixture_meV_per_atom": 73}, "structure": {"cell": {"a": 7.354, "c": 3.942}, "sites": [["La", "4g", 0.1803, 0.6803, 0], ["Ni", "4h", 0.3772, 0.8772, 0.5], ["Al", "2b", 0, 0, 0.5]], "relaxed_in": "r²SCAN", "before_relaxation": {"source": "a calculated one from the Alexandria database", "space_group": "P4/mbm", "cell": {"a": 7.377, "c": 3.952}, "sites": [["La", "4g", 0.1799, 0.6799, 0], ["Ni", "4h", 0.376, 0.876, 0.5], ["Al", "2b", 0, 0, 0.5]]}}, "notes_on_the_results": {"notes": ["Another structure of this formula, one built by analogy in space group Immm, lies 48 meV per atom below the crystal. That structure has a formation energy of −0.400 eV per atom and 20.9 Å³ per atom, and is listed with 5 atoms in its primitive cell. On its own mesh of k-points, that structure's gap is zero in r²SCAN.", "The relaxed crystal is itself among the listed phases, one built by analogy with a form of La₂Ni₂In.", "No lower state came from starting with parallel or opposed spins."]}, "run_times": {"relaxation_and_ground_state": ["The learned potential PET-OMat, first guess at the structure, which DFT may not use (10 atoms): 7 s on 4 vCPUs (Intel Xeon).", "r²SCAN single point, 14 runs (10 atoms): from 15 s (160 k-points, light settings) to 45 s (160 k-points, spin-polarised, light settings) on 4 vCPUs (Intel Xeon), summing to 7.1 min.", "r²SCAN single point, 3 runs (20 atoms, 96 k-points, spin-polarised, light settings): 16 to 18 s each on 16 vCPUs (Intel Xeon), summing to 52 s.", "r²SCAN relaxation (10 atoms, 180 k-points, 5 steps): 28 s on 4 vCPUs (Intel Xeon).", "r²SCAN single point with band energies (10 atoms, 216 k-points, bands at 128 k-points): 17 s on 16 vCPUs (Intel Xeon).", "Together these used 49 vCPU-minutes."]}}